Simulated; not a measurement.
{"material": "amorphous B₄₅N₄₅H₁₀ at 3.070 g/cm³", "nominal_atomic_percent": {"B": 45.0, "H": 10.0, "N": 45.0}, "how_its_cells_were_made": "Learned potentials (NEPs) cooled 6 melts of about 107 atoms (starting temperature 4000 K) at 560 K/ps, at the stated density. Of several coolings of each, the amorphous one of lowest energy was annealed by the learned potential PET-MAD. The amorphous ones were 3 from NEP89. VASP, in r²SCAN+rVV10 without spin, then relaxed each glass's atoms at 0 K. Springs hindered gas molecules from forming while it was hot. The density is an input. So fast a quench leaves far more dangling bonds than a real film has, and the composition may really crystallise or unmix.", "cell": "Number 2 of 3. One cell's values scatter about the glass's.", "atoms_in_the_cell": {"B": 49, "H": 11, "N": 48}, "structure": {"method": "A learned potential's quench, last relaxed in r²SCAN+rVV10 by our DFT code.", "cubic_cell_side_angstrom": 8.69, "positions_angstrom": {"B": [[7.66, 0.29, 0.86], [6.55, 4.43, 2.61], [8.35, 8.02, 5.2], [8.39, 2.71, 0.07], [0.16, 4.65, 1.64], [0.22, 1.55, 4.68], [1.17, 6.98, 1.03], [2.27, 4.34, 2.71], [3.12, 7.13, 5.31], [7.01, 5.19, 6.41], [6.35, 3.73, 6.16], [5.42, 6.48, 2.39], [3.02, 2.82, 1.5], [3.51, 1.52, 8.04], [0.05, 4.07, 3.99], [1.99, 0.08, 3.66], [7.55, 6.75, 1.76], [7.21, 6.16, 4.21], [0.17, 0.03, 2.71], [0.95, 6.48, 3.45], [2.5, 5.68, 0.74], [6.04, 2.19, 8.04], [7.66, 2.3, 2.45], [4.43, 3.83, 7.57], [4.2, 4.44, 3.49], [5.55, 7.1, 5.92], [1.0, 2.29, 2.49], [8.04, 0.73, 7.3], [0.17, 3.22, 6.38], [4.94, 2.74, 5.31], [4.39, 0.43, 4.58], [7.11, 1.43, 5.4], [4.61, 8.37, 0.96], [6.55, 0.01, 3.39], [2.51, 0.72, 5.94], [1.37, 0.84, 0.58], [5.2, 2.34, 2.96], [1.07, 7.56, 7.19], [4.77, 6.27, 8.53], [2.66, 5.48, 7.0], [2.91, 2.47, 4.13], [0.6, 5.63, 5.66], [4.43, 0.73, 2.08], [0.39, 5.14, 7.94], [2.03, 2.86, 7.68], [2.93, 7.79, 7.92], [6.75, 4.63, 0.07], [7.28, 7.06, 7.86], [5.43, 8.59, 7.64]], "H": [[3.09, 4.92, 3.76], [4.05, 5.23, 5.57], [3.35, 0.18, 2.16], [4.82, 4.56, 0.81], [2.35, 3.07, 4.99], [3.08, 7.02, 3.16], [2.44, 6.71, 1.55], [4.88, 2.38, 0.92], [2.81, 4.22, 8.58], [4.6, 1.51, 5.61], [6.83, 4.17, 4.48]], "N": [[0.32, 7.23, 2.28], [0.94, 4.95, 3.03], [5.2, 5.14, 2.86], [0.08, 3.07, 1.5], [5.23, 4.85, 8.6], [0.93, 5.53, 0.57], [2.92, 4.09, 7.58], [7.37, 5.16, 1.48], [2.39, 2.05, 0.32], [4.33, 2.2, 1.75], [6.49, 6.18, 5.47], [5.23, 0.77, 3.39], [7.37, 4.72, 3.82], [3.16, 5.73, 5.67], [4.06, 0.09, 8.24], [6.47, 0.87, 7.57], [4.66, 2.44, 8.01], [7.07, 0.13, 4.82], [0.08, 2.55, 3.69], [8.58, 1.17, 8.68], [0.01, 6.6, 4.68], [1.58, 8.04, 8.67], [7.54, 0.72, 2.3], [2.97, 4.48, 1.45], [3.26, 6.33, 8.18], [2.29, 2.86, 2.81], [6.62, 7.11, 3.03], [2.93, 0.94, 4.47], [4.33, 3.05, 3.99], [4.88, 7.0, 1.17], [4.93, 3.92, 6.22], [8.49, 1.79, 6.09], [1.15, 5.99, 6.96], [2.31, 7.28, 3.78], [0.58, 0.21, 4.26], [0.4, 4.25, 5.42], [6.99, 3.16, 8.45], [4.49, 7.79, 5.17], [2.5, 1.72, 6.86], [5.73, 7.19, 7.45], [2.35, 8.01, 6.38], [8.37, 8.02, 6.81], [6.44, 2.96, 2.54], [7.46, 7.62, 0.54], [7.56, 5.55, 7.73], [0.58, 3.51, 7.73], [1.29, 0.8, 2.16], [6.4, 2.58, 5.3]]}}, "density": {"method": "It's an input.", "g_per_cm3": 3.07}, "pressure": {"method": "The static pressure at that density, in r²SCAN+rVV10 by our DFT code.", "known_error": "It was within 1.5 GPa of VASP's in 19 films. It depends on the quench, and isn't a prediction of a deposited film's stress.", "caution": "Some of these results are doubtful; see the notes after them.", "gpa": 14.9, "notes_on_the_results": {"caution": ["At this density the quenched network is strongly compressed, so the values below aren't those of a film that is free of stress."]}}, "thermal_conductivity": {"method": "Calculated by the harmonic theory of Allen and Feldman, in r²SCAN+rVV10 without spin, by our plane-wave PAW DFT code. That relaxed the cell's atoms again at its volume, to 0.003 eV/Å, and found its force constants by perturbation theory, at 500 eV and the k-point (¼, ¼, ¼). They were interpolated to 4×4×4 wavevectors, with the long-ranged forces of the Born charges. A mode's diffusivity sums its couplings to the others by the heat flux, and we gave that sum's delta function a Gaussian's standard deviation of 2.6 meV, which is four spacings of the lower half of the modes. The modes have Bose–Einstein statistics, and the structure is frozen at every temperature. Anharmonicity, the long free paths of sound waves, any electrons' heat and a film's interfaces are left out.", "known_error": "It failed its check, and can read far too low. For 17 films of silicon nitride, silicon and carbon at room temperature, it gave a median 0.7 of the measured value, and 0.4 to 1.0 for eight in ten. It told them apart no better than one constant does. Hydrogenated silicon came out at a third of the measured value, and a bulk diamond-like carbon at under a tenth. Three carbon films read 0.8 to 1.5 at room temperature, and 0.4 to 0.9 at 100 K.", "cautions": ["Some of these results are doubtful; see the notes after them."], "at_300_k_w_per_m_k": 2.21, "along_x_y_and_z_at_300_k_w_per_m_k": [1.94, 2.67, 2.02], "by_temperature_w_per_m_k": {"100 K": 0.482, "150 K": 0.934, "200 K": 1.4, "250 K": 1.84, "300 K": 2.21, "400 K": 2.78, "500 K": 3.17, "600 K": 3.43}, "notes_on_the_results": {"cautions": ["In this cell, halving or doubling the Gaussian changes the value at 300 K by 13%.", "In this cell, halving or doubling the Gaussian changes the value at 100 K by 41%."]}}, "dielectric_response": {"method": "Perturbation theory in r²SCAN+rVV10 by our DFT code, on a shifted 2×2×2 mesh, with the ions' part from the harmonic modes at Γ. One soft mode can dominate that part in a cell.", "known_error": "These weren't checked against measurements, and defect levels in a quenched cell's gap can inflate them. In 16 cells the electronic constant was a median 7% above that of a method in VASP, and the static one 11%.", "electronic_dielectric_constant": 4.9, "static_dielectric_constant": 8.96, "mean_born_charges_e": {"B": 2.05, "H": 0.1, "N": -2.12}}, "notes_on_the_results": {"remarks": ["3 of the 6 melts ended with crystallites or stacked layers, and are left out."]}, "run_times": ["r²SCAN+rVV10 relaxation, perturbation theory with a field and Allen–Feldman sums in our DFT code (108 atoms): 352 s on 16 vCPUs (AMD EPYC)."]}